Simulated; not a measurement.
{"formula": "Zr2V4Ga3C3", "space_group": "C2/c", "property": "plasma frequency and Fermi velocity", "method": {"name": "r²SCAN", "program": "The DFT code and BoltzTraP2 26.3.1", "known_error": "In our tests on 28 metals, its plasma frequencies missed the measured ones by 13% in the median and were mostly too high, most of all in the magnets Fe and FeSn, at 1.7 and 2.6 times the measured."}, "notes": ["BoltzTraP2 interpolated the bands from 1469 irreducible k-points. The sums over the Fermi surface are at 300 K, without spin–orbit coupling. The plasma frequency is Drude's, unscreened. All electrons are taken to have one mean free path λ, which isn't calculated. Correlations that make electrons heavier are left out."], "values": {"plasma_frequency_eV": 2.05, "rms_fermi_velocity_1e5_m_per_s": 2.16, "resistivity_times_mean_free_path_1e-16_ohm_m2": 28.4, "lowest_plasma_frequency_eV": 1.51, "highest_plasma_frequency_eV": 2.4, "resistivity_times_mean_free_path_along_best_axis_1e-16_ohm_m2": 21.8, "resistivity_times_mean_free_path_along_worst_axis_1e-16_ohm_m2": 46.5}, "structure": {"cell": {"a": 9.092, "b": 5.238, "c": 13.434, "beta": 103.17}, "sites": [["Zr", "8f", 0.0414, 0.08, 0.8865], ["V", "8f", 0.1097, 0.4066, 0.0775], ["V", "8f", 0.2286, 0.422, 0.4225], ["Ga", "4e", 0, 0.4387, 0.25], ["Ga", "8f", 0.2397, 0.1543, 0.2521], ["C", "4c", 0.25, 0.25, 0], ["C", "8f", 0.0861, 0.2581, 0.5]], "relaxed_in": "r²SCAN", "starting_structure": "a calculated one from the Open Quantum Materials Database"}, "ground_state": {"method": "r²SCAN", "program": "dft", "energy_above_hull_meV_per_atom": 0, "magnetic_order": "none"}, "notes_on_the_results": {"notes": ["The plasma frequency is 2.40 eV at 8° from a, 2.13 along b and 1.51 at 8° from the normal to the ab plane, with a root mean square of 2.05. On their own k-mesh, these sums have 0.45 states per eV and atom at the Fermi level.", "The resistivity times λ is 21.8 × 10⁻¹⁶ Ω m² at 10° from a, 26.1 along b and 46.5 at 10° from the normal to the ab plane, with a harmonic mean of 28.4."]}, "run_times": {"this_property": ["r²SCAN single point with band energies, 8 runs (24 atoms, 192 k-points): from 28 s (bands at 70 k-points) to 1.9 min (bands at 320 k-points) on 16 vCPUs (AMD EPYC), summing to 8.7 min.", "BoltzTraP2, band interpolation and Boltzmann transport, 4 runs (24 atoms, 11 bands): from 2 s (198 irreducible k-points) to 10 s (1,469 irreducible k-points) on 4 vCPUs (AMD EPYC), summing to 18 s.", "Together these used 2.3 vCPU-hours."]}}